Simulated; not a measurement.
{"formula": "BaAgPb2F8", "space_group": "P-1", "property": "magnetic ordering temperature, exchange couplings and magnons", "method": {"name": "r²SCAN fit to collinear orders' energies, with a classical Monte Carlo", "program": "The DFT code and UppASD 6.0.2", "known_error": "Our tests had too few crystals with such spins to give its error."}, "notes": ["The couplings are from the energies of collinear orders, with the relaxed crystal held. 14 runs were made, in cells of up to 24 atoms. The k-meshes have 24 to 36 points.", "The magnons are from linear spin-wave theory without anisotropy.", "The Curie–Weiss temperature is much rougher than an ordering temperature, and can have the wrong sign where couplings compete.", "A coupling's neighbours are the number of such pairs that an atom of its first site has, on average.", "With the same couplings, quantum spins S would have mean-field and Curie–Weiss temperatures (S + 1)/S times as large as these classical ones.", "The values leave out spin–orbit coupling.", "The remaining notes are on the crystal's structure and ground state.", "r²SCAN can choose the wrong magnetic order, or give one to a crystal that really has none."], "caution": "The crystal's structure or ground state is in some doubt; see the notes after the results.", "structure": {"cell": {"a": 4.274, "b": 5.918, "c": 8.282, "alpha": 86.66, "beta": 87.16, "gamma": 85.93}, "sites": [["Ag", "1a", 0, 0, 0], ["Ba", "1b", 0, 0, 0.5], ["Pb", "2i", 0.4845, 0.4935, 0.7589], ["F", "2i", 0.022, 0.3159, 0.26], ["F", "2i", 0.0517, 0.189, 0.7801], ["F", "2i", 0.4096, 0.7744, 0.9649], ["F", "2i", 0.4874, 0.2651, 0.4934]], "relaxed_in": "r²SCAN", "starting_structure": "a calculated one from the Alexandria database"}, "values": {"neel_temperature_K": 4.1, "mean_field_temperature_K": 6.7, "curie_weiss_temperature_K": -2.3, "model_keeps_the_order": true, "magnon_bandwidth_meV": 4.6, "fastest_magnon_speed_km_per_s": 2.0, "slowest_magnon_speed_km_per_s": 0.98, "mean_spins_with_what_they_induce_μB": {"Ag": 1.0}, "chief_couplings": [{"pair": "Ag–Ag", "distance_Å": 4.27, "neighbours": 2, "spins": "parallel", "J_meV": 0.29}, {"pair": "Ag–Ag", "distance_Å": 5.92, "neighbours": 2, "spins": "opposed", "J_meV": -0.54}, {"pair": "Ag–Ag", "distance_Å": 7.05, "neighbours": 2, "spins": "opposed", "J_meV": 0.03}, {"pair": "Ag–Ag", "distance_Å": 8.28, "neighbours": 2, "spins": "opposed", "J_meV": -0.07}]}, "ground_state": {"method": "r²SCAN", "program": "dft", "energy_above_hull_meV_per_atom": 42, "magnetic_order": "antiferromagnetic"}, "notes_on_the_results": {"notes": ["They are fitted to E = −Σ J e·e over pairs of unit vectors, so a positive J favours parallel spins. There are 4 couplings, out to 8.3 Å, which take in those of longer bonds. The fit has no separate term for one bond within that reach, at 7.54 Å, so its coupling is either missing or taken in by others. The fit misses the energies by 0.01 meV per spin, where those energies span 1.8 meV per spin. Divalent silver is like divalent copper, for which KCuF₃ came out over four times too warm, and it has hardly been tested here.", "All of one atom's couplings add up to: Ag +1.74 meV. In such a sum each counts as positive where it favours this order. In the model, parallel spins lie 1.2 meV per spin above this order, with the structure held.", "In the model this order is stable against every small turn, so no spiral, canting or other order lies lower.", "The remaining notes are on the crystal's structure and ground state.", "Without a U, the gap in r²SCAN of a compound with moments on an open d shell can be several times too narrow."]}, "run_times": {"this_property": ["r²SCAN single point, 14 runs (24 atoms, spin-polarised): from 10 s to 37 s (both of those: 24 k-points) on 16 vCPUs (Intel Xeon), summing to 3.8 min.", "UppASD, classical Heisenberg Monte Carlo temperature scan with the model's ground state and spin waves (2 spins and 8 couplings per cell, supercells of some thousands of spins): 28 s on 16 vCPUs (AMD EPYC).", "Together these used 69 vCPU-minutes."]}}